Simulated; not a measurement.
{"property": "binding energies and charge levels of a defect pair", "host": "hafnon, HfSiO₄", "formula": "HfSiO4", "space_group": "I4_1/amd", "defect": "Al on a site of Si next to N on a site of O", "symbol": "Al_Si–N_O", "method": "The defects' values and the gaps are calculated by DFT, and not measured. The main ones are the hybrid HSE06's, with PBE0's and r²SCAN's beside them where those were obtained. The program is the DFT code, a plane-wave PAW code, at 420 eV, with one mean-value k-point in each supercell. In every functional the cell is held at r²SCAN's lattice, and the host's sites and the distances between them are r²SCAN's. At each charge r²SCAN relaxed many starts in the small cell (sites, bonds made or broken, spins and random moves), and the best of those in the main cell. HSE06 then relaxed the best few at the charges that might be stable, with further starts where a carrier might settle on one atom. PBE0, whose gap is wider, relaxed HSE06's lowest states again. Charged cells have Kumagai and Oba's correction (Phys. Rev. B 89, 195205), by our own code, with the static permittivity. Band edges are the perfect crystal's in the same functional, a hybrid's from a coarse mesh plus r²SCAN's change to a fine one, and they aren't shifted to the measured gap. As a check of the size, r²SCAN's lowest structures were relaxed again in the large cell. There is no spin–orbit coupling, dispersion term or vibrational energy. Each run's spin is collinear and fixed. Open shells with no net spin were tried only on dangling bonds in a covalent crystal, or where some moments had turned over by themselves. Holes on separate anions were mostly tried only with parallel spins, so their net spin is undecided.", "known_error": "Against 60 measured levels of pairs, most of them in Si and none a deep one in an oxide, this method's HSE06 missed by 0.09 eV on average and by at most 0.42, so close levels or spins may be in the wrong order, and 14 of the 60 came out metastable or at or beyond a band's edge. Against 18 measured binding energies HSE06 missed by 0.21 eV on average and by at most 0.74, nearly always binding too strongly. Other functionals' values weren't checked against measurements. Levels in wide-gap oxides and nitrides are probably less sure, since they move with the share of exact exchange. The large cell moved about 95% of r²SCAN's levels and bindings by 0.09 eV or less, though it tends to move a layered host's further. Searching 61 defects again, with three times the random moves, found a lower state in HSE06 for 5 of them, by 0.2 to 0.5 eV, and at 7 of 183 stable charges.", "definitions": "The two parts are nearest neighbours of their kinds of site, except where an atom has left its site and joins them, and an interstitial lies beside its partner or on an atom beside it. A binding energy is the separate parts' energy less the pair's, so it's positive where they attract. At a fixed charge the parts share it in the cheapest way that their counted states allow, which may leave a hole (h⁺) or an electron (e⁻) to the crystal. At a given Fermi level each has its own stable charge, and electrons come and go at that level. A neutral defect is the lowest of its neutral state and its charged ones with their carriers given to the crystal, at the band's edge or self-trapped. Each charge has the lowest sites, shape and spin that were found for it, so a level may join states on unlike sites. Levels are thermodynamic. Stable charges, structures and unlabelled values are HSE06's. A level at or just beyond an edge is of a localised state, and may lie inside the real gap, above all where HSE06's is too narrow. Another functional's values are for the same charges, from its own valence band, and may lie outside its own gap. They're left out where no such state was obtained in it, or its lowest isn't counted. A state isn't counted if a carrier has over 30% of its weight spread on the far half of the atoms, so shallow, hydrogen-like levels are missing, and such a donor or acceptor shows as charged across the gap. Nor is one in which the host breaks down at an extreme charge, by joining its anions with more holes than the parts bring or by further atoms leaving their sites, though most that have a milder charge's shape do count, as do most pairs with v_O at +2. Such states weren't searched in full. A state's energy is its cell's less the perfect cell's, with its electrons exchanged at the valence band's top and no reservoir for its atoms. Its nearest atoms are in Å from its middle. An atom's moment is the spin in its share of the cell, which can be a neighbour's dangling bond's. A small v is a vacancy.", "notes_with_values_in_HSE06_unless_they_name_another_method": ["Some of these results are doubtful; see the notes after them."], "band_gap_eV": {"HSE06": 7.24, "PBE0": 8.02, "r2SCAN": 6.0}, "binding_energies": {"at_fixed_charge": [{"reaction": "Al_Si(+1) + N_O(+5) → Al_Si–N_O(+6)", "doubt": "Undecided, since in HSE06 it would move by -2.3 eV with the rearranged states that aren't counted.", "binding_eV": {"HSE06": 4.51, "PBE0": 4.5}}, {"reaction": "Al_Si(-1) + N_O(+5) → Al_Si–N_O(+4)", "doubt": "Undecided, since in HSE06 it would move by -1.3 eV with the rearranged states that aren't counted.", "binding_eV": {"HSE06": 4.43, "PBE0": 4.43}}, {"reaction": "Al_Si(-1) + N_O(+4) → Al_Si–N_O(+3)", "doubt": "Undecided, since in HSE06 it would move by -1.6 eV with the rearranged states that aren't counted.", "binding_eV": {"HSE06": 4.05, "PBE0": 4.07, "r2SCAN": 4.15, "r2SCAN_in_the_large_cell": 4.16}}, {"reaction": "Al_Si(0) + N_O(+2) → Al_Si–N_O(+2)", "doubt": "Undecided, since in HSE06 it would move by -1.1 eV with the rearranged states that aren't counted.", "binding_eV": {"HSE06": 3.28, "PBE0": 3.28, "r2SCAN": 2.82, "r2SCAN_in_the_large_cell": 2.84}}, {"reaction": "Al_Si(-1) + N_O(0) → Al_Si–N_O(-1)", "binding_eV": {"HSE06": -0.26, "PBE0": -0.26, "r2SCAN": -0.28, "r2SCAN_in_the_large_cell": -0.28}}, {"reaction": "Al_Si(-1) + N_O(-1) → Al_Si–N_O(-2)", "binding_eV": {"HSE06": -1.03, "PBE0": -1.03, "r2SCAN": -1.01, "r2SCAN_in_the_large_cell": -1.01}}], "by_fermi_level_in_HSE06": [{"fermi_level": "the valence band's top", "reaction": "Al_Si(+1) + N_O(+5) → Al_Si–N_O(+6)", "doubt": "Undecided, since in HSE06 it would move by -2.8 eV with the rearranged states that aren't counted.", "binding_eV": {"HSE06": 4.51}}, {"fermi_level": "mid-gap", "reaction": "Al_Si(-1) + N_O(-1) → Al_Si–N_O(-2)", "binding_eV": {"HSE06": -1.03}}, {"fermi_level": "the conduction band's bottom", "reaction": "Al_Si(-1) + N_O(-1) → Al_Si–N_O(-2)", "binding_eV": {"HSE06": -1.03}}], "between_neutral_defects_in_HSE06": {"binding_eV": {"HSE06": 1.21}, "with_their_carriers_in_the_crystal": []}, "further_apart_in_r2SCAN": {"charge": -2, "about": "Some pairings beyond nearest neighbours, on the nearest pair's kinds of site, each relaxed once at its spin, with no search. A negative energy means that it's bound more strongly.", "pairings": [{"sites_apart_Å": 3.3, "energy_above_the_nearest_pair_eV": {"r2SCAN": -0.72}}, {"sites_apart_Å": 3.53, "energy_above_the_nearest_pair_eV": {"r2SCAN": -0.75}}, {"sites_apart_Å": 3.99, "energy_above_the_nearest_pair_eV": {"r2SCAN": -0.6}}, {"sites_apart_Å": 4.34, "energy_above_the_nearest_pair_eV": {"r2SCAN": -0.75}}]}}, "stable_charges_in_HSE06": [6, 4, 3, 2, -1, -2], "charge_transition_levels": [{"transition": "(+6/+4)", "above_valence_band_eV": {"HSE06": 0.46, "PBE0": 0.84, "r2SCAN": -0.48, "r2SCAN_in_the_large_cell": -0.35}, "below_conduction_band_in_HSE06_eV": 6.78}, {"transition": "(+4/+3)", "above_valence_band_eV": {"HSE06": 1.32, "PBE0": 1.69, "r2SCAN": 0.31, "r2SCAN_in_the_large_cell": 0.27}, "below_conduction_band_in_HSE06_eV": 5.92}, {"transition": "(+3/+2)", "above_valence_band_eV": {"HSE06": 2.02, "PBE0": 2.41, "r2SCAN": 1.2, "r2SCAN_in_the_large_cell": 1.17}, "below_conduction_band_in_HSE06_eV": 5.22}, {"transition": "(+2/-1)", "above_valence_band_eV": {"HSE06": 2.23, "PBE0": 2.61, "r2SCAN": 1.32, "r2SCAN_in_the_large_cell": 1.33}, "below_conduction_band_in_HSE06_eV": 5.01}, {"transition": "(-1/-2)", "above_valence_band_eV": {"HSE06": 3.37, "PBE0": 3.77, "r2SCAN": 2.54, "r2SCAN_in_the_large_cell": 2.54}, "below_conduction_band_in_HSE06_eV": 3.87}], "levels_of_metastable_charges_between": [{"transition": "(+6/+5)", "above_valence_band_eV": {"HSE06": 1.08, "r2SCAN": 0.29}, "below_conduction_band_in_HSE06_eV": 6.16}, {"transition": "(+2/+1)", "above_valence_band_eV": {"HSE06": 2.9, "r2SCAN": 1.96}, "below_conduction_band_in_HSE06_eV": 4.34}, {"transition": "(+1/0)", "above_valence_band_eV": {"HSE06": 1.68, "r2SCAN": 0.69}, "below_conduction_band_in_HSE06_eV": 5.57}, {"transition": "(0/-1)", "above_valence_band_eV": {"HSE06": 2.11, "r2SCAN": 1.31}, "below_conduction_band_in_HSE06_eV": 5.13}], "parts_alone": {"Al_Si": {"stable_charges_in_HSE06": [1, 0, -1], "charge_transition_levels": [{"transition": "(+1/0)", "above_valence_band_eV": {"HSE06": 0.19, "PBE0": 0.58}, "below_conduction_band_in_HSE06_eV": 7.05}, {"transition": "(0/-1)", "above_valence_band_eV": {"HSE06": 0.64, "PBE0": 1.03, "r2SCAN": 0.15, "r2SCAN_in_the_large_cell": 0.17}, "below_conduction_band_in_HSE06_eV": 6.6}]}, "N_O": {"stable_charges_in_HSE06": [5, 2, 1, 0, -1], "charge_transition_levels": [{"transition": "(+5/+2)", "above_valence_band_eV": {"HSE06": 0.94, "PBE0": 1.32}, "below_conduction_band_in_HSE06_eV": 6.3}, {"transition": "(+2/+1)", "above_valence_band_eV": {"HSE06": 1.12, "PBE0": 1.51, "r2SCAN": 0.16, "r2SCAN_in_the_large_cell": 0.14}, "below_conduction_band_in_HSE06_eV": 6.12}, {"transition": "(+1/0)", "above_valence_band_eV": {"HSE06": 1.39, "PBE0": 1.77, "r2SCAN": 0.56, "r2SCAN_in_the_large_cell": 0.55}, "below_conduction_band_in_HSE06_eV": 5.85}, {"transition": "(0/-1)", "above_valence_band_eV": {"HSE06": 2.6, "PBE0": 3.0, "r2SCAN": 1.8, "r2SCAN_in_the_large_cell": 1.8}, "below_conduction_band_in_HSE06_eV": 4.64}], "levels_of_metastable_charges_between": [{"transition": "(+5/+4)", "above_valence_band_eV": {"HSE06": 0.95, "PBE0": 1.32}, "below_conduction_band_in_HSE06_eV": 6.29}, {"transition": "(+4/+3)", "above_valence_band_eV": {"HSE06": 1.27, "PBE0": 1.65, "r2SCAN": 0.28, "r2SCAN_in_the_large_cell": 0.29}, "below_conduction_band_in_HSE06_eV": 5.97}, {"transition": "(+3/+2)", "above_valence_band_eV": {"HSE06": 0.61, "PBE0": 1.0, "r2SCAN": -0.26, "r2SCAN_in_the_large_cell": -0.26}, "below_conduction_band_in_HSE06_eV": 6.63}]}}, "states": [{"method": "HSE06", "charge": 6, "stable_for_fermi_levels_eV": [0.0, 0.46], "net_spin_μB": 0, "structure": "One N lies 0.40 Å from a 4-fold site of Si, with 3 O at 1.22 to 1.26 Å. One Al lies between the sites, with 6 O at 1.76 to 2.03 Å and 1 Si at 2.51 Å. A 3-fold site of O is empty, 4.29 Å from the N and 2.83 Å from the Al. Those two atoms are 2.80 Å apart. Of the host's other atoms, these have drawn together: Si–O from 3.30 to 1.74 Å.", "energy_eV": {"HSE06": 278.041}, "of_which_Kumagai_Oba_correction_eV": 4.446, "nearest_atoms": ["N -0.61 -1.43 -1.59", "Al 1.07 0.45 -0.37", "O -1.46 -1.32 -2.45", "O -0.79 -2.07 -0.56", "O 0.51 -0.88 -1.80", "O -0.50 0.48 0.44", "O 2.77 0.13 -1.00", "O 1.58 2.02 0.48", "O 1.51 -0.98 0.81", "O 0.72 1.84 -1.71", "Hf -0.57 -1.19 1.68", "Hf -0.72 2.50 0.11", "O -0.51 3.47 2.03", "Si -0.49 2.92 3.54", "Si 2.94 -1.17 0.04", "O 0.75 2.05 4.03", "O -1.73 2.06 4.06", "O 0.74 -1.03 3.36", "O -1.65 -1.04 3.45", "O -2.63 2.27 0.52", "Hf 2.98 2.32 -1.51", "O -0.39 -3.09 -3.98", "O -0.48 4.01 4.89"], "next_state_found": {"method": "HSE06", "higher_by_eV": {"HSE06": 0.93}, "net_spin_μB": 0, "structure": "One Al lies between the sites, with 6 O at 1.78 to 2.10 Å and 1 Si at 2.48 Å. One N lies 0.43 Å from a 4-fold site of Si, with 3 O at 1.20 to 1.27 Å. A 3-fold site of O is empty, 3.20 Å from the Al and 2.02 Å from the N. Those two atoms are 2.44 Å apart."}}, {"method": "HSE06", "charge": 5, "stable_for_fermi_levels_eV": null, "net_spin_μB": 1, "structure": "One N lies 0.62 Å from a 4-fold site of Si, with 3 O at 1.29 to 1.34 Å and 1 Hf at 2.95 Å. One Al lies between the sites, with 6 O at 1.76 to 1.96 Å and 1 Si at 2.52 Å. A 3-fold site of O is empty, 4.49 Å from the N and 2.91 Å from the Al. Those two atoms are 2.79 Å apart. Of the host's other atoms, these have drawn together: Si–O from 3.30 to 1.74 Å. Its largest moments, in μB, are 0.51 on N, 0.21 on O and 0.13 on O.", "energy_eV": {"HSE06": 279.122}, "of_which_Kumagai_Oba_correction_eV": 2.999}, {"method": "HSE06", "charge": 4, "stable_for_fermi_levels_eV": [0.46, 1.32], "net_spin_μB": 0, "structure": "One Al lies between the sites, with 6 O at 1.72 to 2.04 Å and 1 Si at 2.53 Å. One N lies 0.47 Å from a 4-fold site of Si, with 2 O at 1.21 to 1.30 Å. A 3-fold site of O is empty, 3.03 Å from the Al and 1.56 Å from the N. Those two atoms are 2.61 Å apart.", "energy_eV": {"HSE06": 278.955}, "of_which_Kumagai_Oba_correction_eV": 2.013, "nearest_atoms": ["Al -1.03 -1.47 0.23", "N 0.58 0.32 -0.77", "O 1.46 0.15 -1.59", "O -0.55 -0.12 -1.22", "O 0.60 -1.42 0.77", "O -2.80 -1.23 -0.16", "O -0.80 -2.96 -0.94", "O -1.43 -0.14 1.57", "O -1.57 -3.05 1.32", "Hf 0.45 3.40 0.94", "O 0.43 1.97 2.69", "Hf 0.55 -0.21 2.54", "Si -2.92 0.06 0.93", "O 1.63 3.15 -0.92", "O -0.75 3.14 -0.91", "Hf 0.68 -3.48 1.11", "O 2.52 -0.01 2.03", "O 0.40 1.96 -3.10", "Hf -2.98 -3.46 -0.60", "Hf 0.46 -0.06 -3.70"], "next_state_found": {"method": "HSE06", "higher_by_eV": {"HSE06": 0.07}, "net_spin_μB": 0, "structure": "One Al lies between the sites, with 6 O at 1.71 to 1.97 Å and 1 Si at 2.52 Å. One N lies between the sites, with 2 O at 1.19 to 1.29 Å and 1 Hf at 2.25 Å. A 3-fold site of O is empty, 3.05 Å from the Al and 2.38 Å from the N. Those two atoms are 2.81 Å apart. Of the host's other atoms, these have drawn apart: O–O from 1.62 to 2.13 Å and O–O from 1.62 to 2.51 Å."}}, {"method": "HSE06", "charge": 3, "stable_for_fermi_levels_eV": [1.32, 2.02], "net_spin_μB": 1, "structure": "One Al lies between the sites, with 4 O at 1.70 to 1.81 Å. One N lies between the sites, with 1 O at 1.15 Å. A 4-fold site of Si is empty, 1.78 Å from the Al and 1.13 Å from the N. A 3-fold site of O is empty, 2.97 Å from the Al and 1.26 Å from the N. The two empty sites are 1.62 Å apart. Those two atoms are 2.91 Å apart. Its largest moments, in μB, are 0.69 on N and 0.24 on O.", "energy_eV": {"HSE06": 280.274}, "of_which_Kumagai_Oba_correction_eV": 1.169, "nearest_atoms": ["Al -1.15 -1.44 -0.30", "N 0.89 0.63 -0.17", "O 1.32 0.13 -1.10", "O -1.18 -0.29 -1.55", "O 0.05 -1.40 0.92", "O -2.89 -1.41 0.18", "O -1.06 -3.19 -0.76", "Hf 0.12 3.27 1.19", "O 0.13 1.85 2.94", "Hf 0.14 -0.32 2.79", "O 1.32 3.01 -0.69", "O 3.50 1.00 0.11", "O -1.90 -0.06 2.24", "O -1.07 3.03 -0.67", "O 2.18 -0.18 2.24", "Si -3.15 -0.11 1.22", "Si 0.22 -3.46 -1.81", "O -1.92 -3.52 1.57", "O -3.21 -2.27 -2.18"], "next_state_found": {"method": "HSE06", "higher_by_eV": {"HSE06": 0.06}, "net_spin_μB": 1, "structure": "One O lies between the sites, with 1 N at 1.12 Å, 7 O at 2.52 to 3.10 Å, 1 Al at 2.95 Å, 2 Si at 3.00 to 3.01 Å and 1 Hf at 3.05 Å. One Al lies between the sites, with 4 O at 1.70 to 1.81 Å. One N lies 0.47 Å from a 3-fold site of O, with 1 O at 1.12 Å and 2 Hf at 2.44 to 2.65 Å. A 4-fold site of Si is empty, 1.16 Å from the O, 1.80 Å from the Al and 1.47 Å from the N. A 3-fold site of O is empty, 1.27 Å from the O, 2.98 Å from the Al and 2.37 Å from the N. The two empty sites are 1.62 Å apart. Its largest moments, in μB, are 0.56 on N and 0.34 on O."}}, {"method": "HSE06", "charge": 2, "stable_for_fermi_levels_eV": [2.02, 2.23], "net_spin_μB": 2, "structure": "One O lies between the sites, with 1 N at 1.21 Å, 7 O at 2.59 to 3.07 Å, 1 Al at 2.85 Å, 1 Hf at 2.99 Å and 2 Si at 2.99 to 3.06 Å. One Al lies between the sites, with 4 O at 1.69 to 1.82 Å. One N lies 0.38 Å from a 3-fold site of O, with 1 O at 1.21 Å and 2 Hf at 2.30 to 2.51 Å. A 4-fold site of Si is empty, 1.12 Å from the O, 1.74 Å from the Al and 1.48 Å from the N. A 3-fold site of O is empty, 1.24 Å from the O, 2.94 Å from the Al and 2.43 Å from the N. The two empty sites are 1.62 Å apart. Its largest moments, in μB, are 1.06 on N and 0.71 on O.", "energy_eV": {"HSE06": 282.293}, "of_which_Kumagai_Oba_correction_eV": 0.486, "nearest_atoms": ["O -0.57 0.64 0.04", "Al 1.36 -1.46 -0.06", "N -1.05 0.06 -0.91", "O 1.46 -0.34 -1.32", "O 0.23 -1.53 1.21", "O 3.12 -1.44 0.41", "O 1.33 -3.22 -0.54", "Hf 0.12 3.22 1.39", "Hf -3.24 -0.22 -1.55", "O 0.11 1.81 3.15", "Hf 0.11 -0.37 2.99", "Hf 0.20 -0.20 -3.07", "O -1.08 3.16 -0.48", "O -1.93 -0.23 -3.40", "O 2.14 -0.08 2.46", "O -3.25 0.99 0.36", "O 0.14 1.85 -2.64", "O 1.32 3.01 -0.45", "O -1.92 -0.21 2.48", "Si 3.39 -0.15 1.44", "O -3.14 -1.43 0.34", "Si 0.05 -3.51 -1.58", "O 2.19 -3.59 1.81", "O -3.16 1.85 -1.96"], "next_state_found": {"method": "HSE06", "higher_by_eV": {"HSE06": 0.04}, "net_spin_μB": 2, "structure": "One Al lies between the sites, with 4 O at 1.69 to 1.83 Å. One N lies between the sites, with 1 O at 1.27 Å. A 4-fold site of Si is empty, 1.74 Å from the Al and 1.12 Å from the N. A 3-fold site of O is empty, 2.93 Å from the Al and 1.27 Å from the N. The two empty sites are 1.62 Å apart. Those two atoms are 2.85 Å apart. Its largest moments, in μB, are 1.46 on N and 0.36 on O."}}, {"method": "HSE06", "charge": 1, "stable_for_fermi_levels_eV": null, "net_spin_μB": 1, "structure": "One Al lies on a 4-fold site of Si, with 3 O at 1.69 to 1.71 Å and 1 N at 1.94 Å. One N lies 0.95 Å from a 3-fold site of O, with 1 O at 1.42 Å, 1 Al at 1.94 Å and 1 Hf at 2.15 Å. Those two atoms are 1.94 Å apart. Its largest moments, in μB, are 0.82 on N.", "energy_eV": {"HSE06": 285.19}, "of_which_Kumagai_Oba_correction_eV": 0.127}, {"method": "HSE06", "charge": 0, "stable_for_fermi_levels_eV": null, "net_spin_μB": 2, "structure": "One Al lies on a 4-fold site of Si, with 3 O at 1.70 Å and 1 N at 1.87 Å. One N lies on a 3-fold site of O, with 1 Al at 1.87 Å, 2 Hf at 2.16 to 2.66 Å and 4 O at 2.57 to 2.67 Å. Those two atoms are 1.87 Å apart. Its largest moments, in μB, are 1.71 on N.", "energy_eV": {"HSE06": 286.865}, "of_which_Kumagai_Oba_correction_eV": 0}, {"method": "HSE06", "charge": -1, "stable_for_fermi_levels_eV": [2.23, 3.37], "net_spin_μB": 1, "structure": "One Al lies on a 4-fold site of Si, with 3 O at 1.72 Å and 1 N at 1.80 Å. One N lies on a 3-fold site of O, with 1 Al at 1.80 Å, 2 Hf at 2.10 to 2.22 Å and 2 O at 2.47 to 2.57 Å. Those two atoms are 1.80 Å apart. Its largest moments, in μB, are 0.87 on N.", "energy_eV": {"HSE06": 288.975}, "of_which_Kumagai_Oba_correction_eV": 0.144, "nearest_atoms": ["Al 0.00 -0.68 -0.59", "N 0.00 0.68 0.59", "O 0.00 -1.89 0.62", "O -1.26 -0.64 -1.77", "O 1.26 -0.64 -1.77", "Hf 0.00 2.74 0.98", "Hf 0.00 -0.59 2.42", "O 0.00 1.51 2.92", "O -2.08 -0.57 2.01", "O 2.09 -0.57 2.01", "O -1.22 2.74 -0.97", "O 1.22 2.74 -0.98", "Hf 0.00 -0.59 -3.54"]}, {"method": "HSE06", "charge": -2, "stable_for_fermi_levels_eV": [3.37, 7.24], "net_spin_μB": 0, "structure": "One Al lies on a 4-fold site of Si, with 3 O at 1.73 to 1.74 Å and 1 N at 1.75 Å. One N lies on a 3-fold site of O, with 1 Al at 1.75 Å, 2 Hf at 1.95 to 2.06 Å and 1 O at 2.47 Å. Those two atoms are 1.75 Å apart.", "energy_eV": {"HSE06": 292.347}, "of_which_Kumagai_Oba_correction_eV": 0.559, "nearest_atoms": ["Al 0.00 -0.63 -0.61", "N 0.00 0.63 0.61", "O 0.00 -1.94 0.54", "O -1.25 -0.66 -1.81", "O 1.25 -0.66 -1.81", "Hf 0.00 2.56 0.94", "Hf 0.00 -0.56 2.29", "O 0.00 1.47 2.93", "O -2.13 -0.67 2.01", "O 2.13 -0.67 2.01", "O -1.23 2.70 -1.04", "O 1.23 2.70 -1.04", "Hf 0.00 -0.63 -3.56"]}, {"method": "HSE06", "charge": -3, "stable_for_fermi_levels_eV": null, "net_spin_μB": 1, "structure": "One Al lies on a 4-fold site of Si, with 3 O at 1.73 to 1.74 Å and 1 N at 1.75 Å. One N lies on a 3-fold site of O, with 1 Al at 1.75 Å, 2 Hf at 1.96 to 2.07 Å and 1 O at 2.47 Å. Those two atoms are 1.75 Å apart. Its largest moments, in μB, are 0.25 on Si.", "energy_eV": {"HSE06": 300.541}, "of_which_Kumagai_Oba_correction_eV": 1.15}, {"method": "HSE06", "charge": -4, "stable_for_fermi_levels_eV": null, "net_spin_μB": 0, "structure": "One Al lies on a 4-fold site of Si, with 3 O at 1.73 to 1.75 Å and 1 N at 1.75 Å. One N lies on a 3-fold site of O, with 1 Al at 1.75 Å, 2 Hf at 1.96 to 2.07 Å and 1 O at 2.46 Å. Those two atoms are 1.75 Å apart. Of the host's other atoms, these have drawn together: Si–Si from 3.61 to 2.32 Å. Of the host's other atoms, these have drawn apart: O–Si from 1.62 to 2.70 Å.", "energy_eV": {"HSE06": 306.999}, "of_which_Kumagai_Oba_correction_eV": 2.031}, {"method": "HSE06", "charge": -5, "stable_for_fermi_levels_eV": null, "net_spin_μB": 1, "structure": "One Al lies 0.35 Å from a 4-fold site of Si, with 3 O at 1.81 to 1.86 Å and 1 N at 1.98 Å. One N lies between the sites, with 1 Si at 1.74 Å, 1 Al at 1.98 Å and 2 Hf at 2.13 to 2.15 Å. A 3-fold site of O is empty, 1.31 Å from the Al and 1.44 Å from the N. Those two atoms are 1.98 Å apart. Of the host's other atoms, these have drawn apart: O–Hf from 2.26 to 2.97 Å. Its largest moments, in μB, are 0.36 on Hf and 0.21 on Hf.", "energy_eV": {"HSE06": 315.517}, "of_which_Kumagai_Oba_correction_eV": 3.18}, {"method": "HSE06", "charge": -6, "stable_for_fermi_levels_eV": null, "net_spin_μB": 0, "structure": "One Al lies 0.45 Å from a 4-fold site of Si, with 3 O at 1.82 to 1.94 Å and 1 N at 1.98 Å. One N lies between the sites, with 1 Si at 1.75 Å, 1 Al at 1.98 Å and 2 Hf at 2.11 to 2.15 Å. A 3-fold site of O is empty, 1.28 Å from the Al and 1.45 Å from the N. Those two atoms are 1.98 Å apart. Of the host's other atoms, these have drawn apart: O–Hf from 2.26 to 2.97 Å.", "energy_eV": {"HSE06": 323.132}, "of_which_Kumagai_Oba_correction_eV": 4.505}], "search": {"charges_tried": [-6, -5, -4, -3, -2, -1, 0, 1, 2, 3, 4, 5, 6, 7, 8], "r2SCAN_relaxations_in_the_small_cell": 882, "r2SCAN_relaxations_in_the_main_cell": 86, "HSE06_relaxations": 39}, "host_crystal": {"lattice": "relaxed in r²SCAN", "primitive_cell_Å": ["3.2908 3.2908 2.9857", "-3.2908 -3.2908 2.9857", "3.2908 -3.2908 -2.9857"], "atoms_Å": ["Hf 0.0000 -1.6454 0.7464", "Hf 3.2908 -1.6454 2.2393", "Si 3.2908 -1.6454 -0.7464", "Si 0.0000 -1.6454 3.7321", "O 3.2908 -2.8605 -1.8219", "O 0.0000 -0.4302 4.8076", "O 1.2151 -1.6454 2.6566", "O 2.0756 -1.6454 0.3291", "O 0.0000 -3.7210 1.1637", "O 3.2908 0.4302 1.8219", "O -1.2151 -1.6454 2.6566", "O 4.5059 -1.6454 0.3291"], "static_permittivity_in_r2SCAN_xx_yy_zz": [11.6, 11.6, 11.6], "supercells": {"small": {"atoms": 96, "nearest_image_Å": 11.1}, "main": {"atoms": 180, "nearest_image_Å": 13.7, "matrix": [[3, 1, 1], [-1, 0, 2], [-2, -3, -2]], "k_point": [0.23, -0.23, 0.25]}, "large": {"atoms": 360, "nearest_image_Å": 15.9}}}, "notes_on_the_results": {"notes_with_values_in_HSE06_unless_they_name_another_method": ["Al_Si–N_O(+6) has rearranged so that the N lies 0.40 Å from a site of Si, so its binding and levels aren't those of a plain pair on nearest sites.", "Al_Si–N_O(+6) has a charge correction of 4.4 eV, so its energy is less sure.", "Al_Si–N_O(+6) fits a point charge poorly, so its correction may be off by 0.3 eV, by a rough estimate.", "Al_Si–N_O(+4) has rearranged so that the N lies 0.47 Å from a site of Si, so its binding and levels aren't those of a plain pair on nearest sites.", "Al_Si–N_O(+2) has more of the host's atoms off their sites than at -2, so its further carriers may be held by the rearranged host as much as by the defect.", "Al_Si(-5) has a state in which atoms of the host have left their sites to take the further electrons, which isn't counted. It would lie under the more positive charges for a Fermi level above 7.18 eV.", "Al_Si(-4) has a state in which atoms of the host have left their sites to take the further electrons, which isn't counted. It would lie under the more positive charges for a Fermi level above 7.15 eV.", "Al_Si(+2) has a state in which atoms of the host have joined or left their sites to take the further holes, which isn't counted. It would lie under the less positive charges for a Fermi level below 0.84 eV.", "N_O(+5) has a charge correction of 3.1 eV, so its energy is less sure.", "N_O(+5) fits a point charge poorly, so its correction may be off by 0.2 eV, by a rough estimate.", "N_O(+1) has another spin within 0.1 eV, so its spin is undecided.", "As the cell gives it, N_O would also take the charge -3 within 0.3 eV of the conduction band. That isn't counted, as those electrons may be the host's own, and so may those of any level as near to that band.", "N_O(+3) has a state in which atoms of the host have joined or left their sites, which isn't counted, whether the host or a guest holds the further holes. It would lie under the less positive charges for a Fermi level below 1.42 eV.", "N_O(+4) has a state in which atoms of the host have joined or left their sites, which isn't counted, whether the host or a guest holds the further holes. It would lie under the less positive charges for a Fermi level below 1.50 eV.", "N_O(+5) has a state in which atoms of the host have joined or left their sites, which isn't counted, whether the host or a guest holds the further holes. It would lie under the less positive charges for a Fermi level below 1.27 eV. The state that is given lies 1.14 eV above it."]}, "run_times": ["search of many r²SCAN relaxations, four at a time, in the small cell, 17 runs (96 atoms): 1,313 to 4,110 s each on 16 vCPUs (AMD EPYC, Intel Xeon).", "r²SCAN relaxation, in the main cell, 91 runs: 76 to 723 s each on 8 vCPUs (AMD EPYC, Intel Xeon).", "HSE06 band edges, in the primitive cell (12 atoms): 20 s on 32 vCPUs (AMD EPYC).", "r²SCAN band edges, in the primitive cell, 2 runs (12 atoms): 6 to 15 s each on 32 vCPUs (AMD EPYC).", "HSE06 relaxation, in the main cell, 40 runs: 7 to 35 s each on one H100.", "r²SCAN relaxation, in the large cell, 8 runs: 5 to 15 s each on one H100.", "PBE0 relaxation, in the main cell, 8 runs: 7 to 12 s each on one H100.", "PBE0 band edges, in the primitive cell (12 atoms): 15 s on 32 vCPUs (AMD EPYC)."]}